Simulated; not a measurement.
{"formula": "Sr2MnNpO6", "space_group": "P2_1/c", "property": "band gap", "method": {"name": "HSE06, without phonons or spin–orbit coupling", "program": "dft", "known_error": "We have no test on such magnets, and in our tests on four magnetic dioxides of actinides HSE06 missed the measured gap by 0.3 eV on average."}, "notes": ["The least direct gap is taken within one spin.", "Spin–orbit coupling, which is left out, splits a partly filled f shell, and may change this gap markedly.", "Coordinates of k are in the reciprocal axes of the conventional cell.", "The remaining notes are on the crystal's structure and ground state.", "A partly filled 5f shell has several states in r²SCAN, and a calculation can end in one that is up to 0.1 eV per atom above the lowest, with another gap and another ranking of the magnetic orders.", "The ground state's moments on neptunium are the spins alone, without the orbital moments that spin–orbit coupling brings. The real moments on neptunium, and their order, may be quite different, or they may vanish.", "r²SCAN puts the filled 5f levels of neptunium too high and the empty ones too low, so the real gap may be much wider than r²SCAN's, as it was by 1.5 to 2 eV in our tests of three dioxides.", "r²SCAN+U can choose the wrong magnetic order, or give one to a crystal that really has none."], "values": {"band_gap_eV": 2.27, "gap_type": "indirect", "valence_top_at": "Γ", "conduction_bottom_at": "zone-boundary point k = (0, 0.5, 0.5)", "least_direct_gap_eV": 2.33, "least_direct_gap_at": "Γ", "band_gap_with_spin_orbit_eV": null, "sizes_of_the_largest_moments_within_atomic_spheres_μB": {"Mn": 4.13, "Np": 1.28}}, "structure": {"cell": {"a": 5.807, "b": 5.862, "c": 10.05, "beta": 125.18}, "sites": [["Sr", "4e", 0.2414, 0.0365, 0.749], ["Mn", "2a", 0, 0, 0], ["Np", "2d", 0.5, 0, 0.5], ["O", "4e", 0.1773, 0.2073, 0.4613], ["O", "4e", 0.2516, 0.7165, 0.4581], ["O", "4e", 0.3309, 0.0209, 0.2539]], "relaxed_in": "r²SCAN+U (U = 1.7 eV on Mn)", "starting_structure": "a calculated one from the Alexandria database"}, "ground_state": {"method": "r²SCAN+U", "program": "dft", "energy_above_hull_meV_per_atom": 0, "band_gap_eV": 1.45, "band_gap_with_spin_orbit_eV": 1.3, "magnetic_order": "ferromagnetic"}, "notes_on_the_results": {"notes": ["Both edges belong to the majority spin.", "HSE06 with spin–orbit coupling isn't set up here for magnets. The change that the coupling makes in r²SCAN+U would leave a gap of 2.12 eV, but what it does to this partly filled shell there needn't hold in HSE06."]}, "run_times": {"this_property": ["HSE06 single point with band energies, 2 runs (20 atoms, 24 k-points, bands at 6 k-points, spin-polarised): 4.0 to 8.7 min each on 16 vCPUs (Intel Xeon).", "PBEsol+U single point, 2 runs (20 atoms, 8 k-points, spin-polarised): 20 to 24 s each on 4 vCPUs (Intel Xeon).", "PBEsol+U search for the lowest filling of the orbitals (20 atoms, 8 k-points, spin-polarised, light settings): 7.4 min on 4 vCPUs (Intel Xeon).", "Together these used 3.9 vCPU-hours."]}}